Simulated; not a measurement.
{"formula": "CaAgScTe3", "space_group": "P2_1/m", "property": "band gap", "method": {"name": "HSE06, without phonons or spin–orbit coupling, but for the values that name the coupling", "program": "our DFT code", "known_error": "In our tests on 80 compounds of Cu or Ag, HSE06 missed the measured gap by 0.35 eV on average, and was usually too narrow."}, "notes": ["HSE06's band edges were sought on its k-mesh, at points where the ground state's bands lie at or near their edges, and where its own levels pointed to a narrower gap. So a place that symmetry doesn't fix is usually taken from those bands, and is only rough.", "The change that spin–orbit coupling makes to the gap is from HSE06 made self-consistent with it.", "Coordinates of k are in the reciprocal axes of the conventional cell."], "structure": {"cell": {"a": 8.201, "b": 4.201, "c": 9.943, "beta": 104.17}, "sites": [["Ag", "2e", 0.0835, 0.25, 0.0858], ["Ca", "2e", 0.2147, 0.25, 0.7736], ["Sc", "2e", 0.6809, 0.25, 0.6704], ["Te", "2e", 0.081, 0.25, 0.3622], ["Te", "2e", 0.576, 0.25, 0.3599], ["Te", "2e", 0.7107, 0.25, 0.9712]], "relaxed_in": "r²SCAN+rVV10", "starting_structure": "a calculated one from the Alexandria database"}, "values": {"band_gap_eV": 0.92, "gap_type": "indirect", "valence_top_at": "Γ", "conduction_bottom_at": "zone-boundary point k = (0, 0, 0.5)", "least_direct_gap_eV": 1.05, "least_direct_gap_at": "near k = (0.01, 0, 0.19)", "band_gap_with_spin_orbit_eV": 0.75, "least_direct_gap_with_spin_orbit_eV": 0.89}, "ground_state": {"method": "r²SCAN+rVV10", "program": "our DFT code", "energy_above_hull_meV_per_atom": 15, "band_gap_eV": 0.51, "band_gap_with_spin_orbit_eV": 0.37, "magnetic_order": "none"}, "repeats": [{"of": "relaxation and ground state", "report": ["VASP relaxed CaAgScTe₃ again in r²SCAN+rVV10, from our DFT code's structure but with its own starting spins, with VASP's own PAW files and energies of the elements. Our DFT code's values are in brackets.", "It has space group P2_1/m, with a = 8.214 Å (8.201 Å), b = 4.205 Å (4.201 Å), c = 9.949 Å (9.943 Å), β = 104.14° (104.17°), and no atom shifted by more than 0.003 Å within the cell.", "Formation energy: −1.244 eV per atom (−1.248).", "Volume: 27.77 Å³ per atom (27.68).", "Gap in HSE06: 0.93 eV (0.92).", "Gap in r²SCAN+rVV10: 0.52 eV (0.51).", "For the gap, VASP ran HSE06 on a coarse k-mesh. Its gap is corrected by the change in our DFT code's from that mesh to the ground state's, which is −0.05 eV."], "run_times": {"this_calculation": ["The learned potential PET-OMat, finite-difference Hessian to precondition DFT's relaxation (12 atoms): 9 s on 4 vCPUs (AMD EPYC).", "Our DFT code, HSE06 single point with band energies (12 atoms, 9 k-points, bands at 3 k-points): 19 s on 16 vCPUs (AMD EPYC)."]}}], "run_times": {"this_property": ["Our DFT code, HSE06 single point with band energies, 2 runs (12 atoms): 20 s (12 k-points, bands at 2 k-points) and 40 s (48 k-points, bands at 3 k-points) on 16 vCPUs (AMD EPYC).", "Our DFT code, HSE06 single point (12 atoms, 48 k-points): 2.5 min on 16 vCPUs (AMD EPYC).", "Our DFT code, HSE06+SOC single point with band energies (12 atoms, 12 k-points, bands at 2 k-points): 74 s on 32 vCPUs (AMD EPYC).", "Together these used 96 vCPU-minutes."]}}